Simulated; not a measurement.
{"fragment": "CH3CH2CH2CH", "formula": "C4H8", "face": "γ-TiAl(110)", "about": "Part of a network of reactions for the thermal atomic layer deposition of TiAl on itself. The slab was cut from the crystal at rev-vdW-DF2's lattice (a = 2.808, c = 4.064 Å), and is 8.4 Å thick, with its lowest 57% of atoms held and Al outermost. Its indices are those of the usual four-atom cell, whose a is √2 times that one. In rev-vdW-DF2 it had the lowest surface energy, by only 1 to 3%, of 8 endings of 5 low-index faces that aren't polar, each in its smallest cell, at chemical potentials midway between those of the film's equilibria with its two neighbouring solids. In rev-vdW-DF2's tests of this slab with Cl, CO and an adatom, a finer k-mesh than the energies' moved an energy of adsorption by up to 0.02 eV (1.3%), a wider cell (where the site was the same) by 0.02 eV (1.4%), and more held layers by 0.09 eV (6.0%), where the percentages are of those energies' mean size. The film is taken to be this form of the crystal, though it may grow in another, or be amorphous. The clean slab has no moment in rev-vdW-DF2, but r²SCAN+rVV10 has a magnetic state that is 5 meV an atom lower, which isn't used.", "method": "Plane-wave PAW DFT. rev-vdW-DF2 made the structures and vibrations, from starts that learned potentials proposed, and r²SCAN+rVV10, optB88-vdW and RPBE are single points on those structures. optB88-vdW is close kin to rev-vdW-DF2, so their agreement shows little, and RPBE has no dispersion, so it binds large fragments too weakly. A star marks what is adsorbed. Each fragment is alone in its cell on a clean face, where a film that grows is crowded and rough. Energies are electronic, with no zero-point energy unless they say so. The slab is Al48Ti36, with its lowest 48 atoms held, in a cell of 1.37 nm² by 27.5 Å, with a dipole correction. Its k-mesh is 2×2 shifted for structures and 3×3 for energies, which are extrapolated from a Gaussian smearing of 0.2 eV. Each energy had a search for lower electronic states. rev-vdW-DF2's also tested for a magnet, and the other methods have spin only where it found one. Free molecules and solids were relaxed in rev-vdW-DF2 too, in cells and meshes of their own, and each method has one cutoff for them and the slab. Atoms count as bonded within 1.22 times the sum of their covalent radii plus 0.1 Å, and hollows of different stacking aren't told apart. Wavenumbers are with the slab held still, so by the reduced mass the stretch of a bond to one of its atoms is too low, by up to about half where that atom is much the lighter.", "search": "The learned potential PET-MAD relaxed 112 starts, which were made by docking it at random sites. It then tried 64 changes to the lowest. Another learned potential relaxed 144 more starts. DFT relaxed 5 of the proposed structures.", "known_errors": ["Against 9 binding energies of H, O and small molecules on Ru, Rh and Ir, derived from measurements, the mean absolute error was 0.33 eV (29% of the mean size) in rev-vdW-DF2, 0.49 (43%) in r²SCAN+rVV10, 0.33 (29%) in optB88-vdW and 0.29 (25%) in RPBE. In rev-vdW-DF2, all of them were too strong. RPBE's error is mostly that of NH₃ and two alkanes, which it binds too weakly or not at all. In rev-vdW-DF2, 7 differences between them of over 0.2 eV (0.61 on average) were 25% off, and 100% had the right sign. So rev-vdW-DF2 missed our pass mark (0.2 eV and 25%, with differences under 50% off and 85% right in sign). Trends between faces are barely tested. No measured case had a halogen, a precursor or a large ligand, or was on Mo or a compound.", "A random 75 early fragments were searched again, about three times as hard and from another seed. In rev-vdW-DF2 that found a state over 0.1 eV lower (3% of a mean formation energy) in 6 of them, by at most 0.8 eV. The larger ones among them had had about 50 to 65 starts on PET-MAD, where later ones have 112."], "first_starts_that_became_something_else_on_PET-MAD": {"CH3CH2CHCH2*": 1}, "formation_energy_eV": {"reaction": "4 CH4(g) → CH3CH2CH2CH* + 4 H2(g)", "rev-vdW-DF2": 2.4, "r²SCAN+rVV10": 2.71, "optB88-vdW": 2.41, "RPBE": 3.7, "range": "1.30 eV, 46% of their mean size (0.31 eV without RPBE)", "signs": "agree"}, "in_rev-vdW-DF2": {"bonded": "C to 2 Al and 2 Ti; H to 1 Ti", "bonds_to_the_slab_Å": {"C1–Al(s)": [2.19, 2.21], "C1–Ti(s)": [2.26, 2.28], "H2–Ti(s)": [1.95]}, "own_bonds_Å": {"C1–H2": 1.16, "C1–C3": 1.55, "C3–C6": 1.53, "C6–C9": 1.53}, "bader_charge_e": -1.46, "bader_charges_e": {"C1": -1.38, "C3": 0.04, "C6": 0.04, "C9": 0.03}, "work_function_eV": {"clean": 4.29, "with_it": 3.93}, "d_band_centre_of_the_bonded_atoms_when_clean_eV": 1.13, "largest_move_of_a_slab_atom_Å": 0.12, "wavenumbers_cm-1": "63 68 106 159 183 222 244 356 393 530 676 717 849 867 967 1030 1055 1069 1220 1252 1277 1315 1365 1402 1418 1448 1452 1458 2308 2807 2843 2926 2943 2950 3003 3015", "poses_and_their_eV_above_it_on_the_structures_mesh": [["C to 2 Al and 2 Ti; H to 1 Ti", 0.0], ["C to 2 Al and 2 Ti; H to 1 Ti", 0.09], ["C to 2 Al and 1 Ti; H to 1 Ti", 0.45]], "structure_Å": "C1 0.00 0.00 0.55; H2 -0.01 -1.15 0.67; C3 -0.10 0.41 2.05; H4 -1.10 0.15 2.46; H5 -0.03 1.51 2.12; C6 0.95 -0.23 2.96; H7 1.97 0.04 2.60; H8 0.88 -1.33 2.89; C9 0.81 0.23 4.41; H10 -0.17 -0.05 4.82; H11 1.58 -0.23 5.05; H12 0.91 1.32 4.49; Ti(s) -0.01 1.37 -1.25; Ti(s) -0.01 -1.38 -1.26; Al(s) 2.13 0.06 0.04; Al(s) -2.14 0.06 0.03"}, "run_times": ["a search for a fragment's poses with the learned potential PET-MAD (96 atoms): 478 s on 16 vCPUs (AMD EPYC).", "relaxations with a learned potential, and not DFT (96 atoms): 23 s on one shared H100.", "rev-vdW-DF2 relaxation of a slab, 6 runs (84 to 96 atoms): 24 to 759 s each on 16 vCPUs (AMD EPYC, Intel Xeon).", "rev-vdW-DF2 single point on a slab, with a search for lower electronic states, 3 runs (84 to 96 atoms): 22 to 315 s each on 16 vCPUs (AMD EPYC).", "r²SCAN+rVV10 single point on a slab, with a search for lower electronic states, 2 runs (84 to 96 atoms): 122 to 132 s each on 16 vCPUs (AMD EPYC).", "optB88-vdW single point on a slab, with a search for lower electronic states, 2 runs (84 to 96 atoms): 37 to 198 s each on 16 vCPUs (AMD EPYC, Intel Xeon).", "RPBE single point on a slab, with a search for lower electronic states, 2 runs (84 to 96 atoms): 27 to 68 s each on 16 vCPUs (AMD EPYC).", "rev-vdW-DF2 force constants of an adsorbate by finite differences in the DFT code, 2 runs (96 atoms): 595 to 864 s each on 16 vCPUs (AMD EPYC, Intel Xeon)."]}